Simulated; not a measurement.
{"formula": "Na4CrV3O8", "space_group": "C2/m", "property": "effective masses", "method": {"name": "r²SCAN+U without spin–orbit coupling or phonons, as the bare bands' conductivity masses, averaged over each edge's carriers at 300 K", "program": "The DFT code and BoltzTraP2 26.3.1"}, "notes": ["A carrier's mass is the harmonic mean over directions.", "The distance to the next band is the least at one k-point, among the states within 0.1 eV of the edge.", "A density-of-states mass is that of one band with both spins which would hold as many carriers.", "The moments are held in their order, which a real crystal may have lost at 300 K. Another order, even of nearly the same energy, can halve or double a heavy mass.", "The calculated cell is nearly 4 copies of a smaller one. That folds the bands, so the next band can be the same one, brought from another wavevector.", "These masses can depend strongly on the U, and with the same U two codes differed by a quarter in one of our tests. Real carriers in such a crystal may hop as small polarons, which are left out.", "The remaining notes are on the crystal's structure and ground state.", "In our tests on oxides, the gap in r²SCAN with a U missed measured ones by 0.5 eV on average, and was about as often too wide as too narrow.", "r²SCAN+U can choose the wrong magnetic order, or give one to a crystal that really has none.", "With a U, an order of the d orbitals can distort a crystal far more than it really does."], "caution": "Some of these results are doubtful; see the notes after them.", "values": {"electron_mass_mₑ": 3.0, "electron_masses_by_direction_mₑ": {"at 17° from a": 2.2, "along b": 3.0, "at 17° from the normal to the ab plane": 5.2}, "electron_density_of_states_mass_mₑ": 1.8, "effective_density_of_conduction_states_at_300_K_per_cm3": 6.3e+19, "distance_to_the_next_conduction_band_of_its_spin_eV": 0.43, "distance_to_the_conduction_bottom_of_the_other_spin_eV": 0.23, "hole_mass_mₑ": 3.5, "hole_masses_by_direction_mₑ": {"at 8° from a": 1.8, "along b": 4.9, "at 8° from the normal to the ab plane": 12}, "hole_density_of_states_mass_mₑ": 3.1, "effective_density_of_valence_states_at_300_K_per_cm3": 1.4e+20, "distance_to_the_next_valence_band_of_its_spin_eV": 0.0, "distance_to_the_valence_top_of_the_other_spin_eV": 0.04}, "structure": {"cell": {"a": 10.485, "b": 5.945, "c": 6.355, "beta": 122.96}, "sites": [["Na", "2a", 0, 0, 0], ["Na", "2b", 0, 0.5, 0], ["Na", "4e", 0.25, 0.25, 0], ["Cr", "2c", 0, 0, 0.5], ["V", "2d", 0, 0.5, 0.5], ["V", "4f", 0.25, 0.25, 0.5], ["O", "4i", 0.2315, 0, 0.6997], ["O", "4i", 0.2613, 0, 0.2971], ["O", "8j", 0.0129, 0.2506, 0.2975]], "relaxed_in": "r²SCAN+U (U = 1 eV on Cr and 1 eV on V)", "starting_structure": "a guess, made by putting other elements into another crystal's structure, and relaxing or resizing it with learned potentials"}, "ground_state": {"method": "r²SCAN+U", "program": "dft", "energy_above_hull_meV_per_atom": 5, "magnetic_order": "ferrimagnetic", "kind_of_order_is_decided_in_this_method": false}, "notes_on_the_results": {"notes": ["The gap of these bands, 1.05 eV, is well under HSE06's, 2.49, but HSE06 can overstate the gaps of such compounds, so either may be the nearer.", "The remaining notes are on the crystal's structure and ground state.", "The crystal's relaxation began in space group R-3m with 16 atoms in the primitive cell, and didn't keep that symmetry.", "The magnetic order is undecided, since the runs disagree on how the lowest states rank.", "Against the structure on which the magnetic orders were first compared, the lowest one's relaxation strains the crystal by up to 1.4% and shifts atoms by up to 0.05 Å."], "on_the_method": {"known_error": "We have no test on magnets or on bands as narrow as its electrons' and holes', whose masses depend strongly on the functional and the U, and whose real carriers often hop as small polarons."}}, "run_times": {"this_property": ["r²SCAN+U single point with band energies, 4 runs (16 atoms, 240 k-points, spin-polarised): from 23 s to 69 s (both of those: bands at 320 k-points) on 16 vCPUs, summing to 2.6 min.", "BoltzTraP2, band interpolation and Boltzmann transport (16 atoms, 9 bands, 351 irreducible k-points): 7 s on 4 vCPUs (AMD EPYC).", "Together these used 43 vCPU-minutes."]}}